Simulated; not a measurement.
{"what": "Modifying a surface, as before an etch: added HF, on bare GaN(10-10)", "coverage": "2 HF molecules in the cell, which is 2.0 per nm², or 1/3 for each (1×1) cell of the unreconstructed face", "series": "The coverage changes, through 1, 2, 3, 4, 6 and 9 in the cell.", "method": "Plane-wave PAW DFT in our DFT code, with a smooth cutoff centred on 570 eV, a Γ-centred 2×2 mesh, a dipole correction, and Gaussian smearing of 0.02 eV, extrapolated to zero. Slabs and gases were relaxed in r²SCAN+rVV10. RPBE, rev-vdW-DF2 and HSE06 are single points on the r²SCAN+rVV10 structures and lattice, and of those only rev-vdW-DF2 has dispersion. The cell keeps the untreated lattice, so a modified layer can be strained. Energies have no zero-point, thermal or spin–orbit terms, and none is a barrier. Each slab's energy had a search for lower electronic states, spin-polarised ones included (a lighter one in HSE06). Each gas is the lowest of a few shapes, in each functional's own lowest spin, which needn't be the measured ground state.", "starting_surface": "Ga₄₈N₄₈, over 98.6 Å². The slab was cut from the bulk crystal, with 4 bilayers and a bare, relaxed back. The lowest 2 are held.", "search": "Basin hopping with short anneals, on the learned potentials PET-MAD-XS and PET-MAD-S (1.6), which have no spin, tried 6,802 structures, with the added atoms on the surface, in its bonds and beneath it. The lowest structures on like materials and with other added elements were also tried here, first on a learned potential. The surface's own atoms could move, but none was added or lost. A structure didn't count if a molecule had come off (but for a hydride that hydrogen bonds hold), if two like added atoms had bonded, if one lay among the held atoms, or if it stood over 6 Å above the starting top. DFT calculated 11 of them and relaxed 3, with PET-MAD-S choosing the optimiser's steps. The lowest in this cell needn't be the real surface's form, nor one that it can reach.", "known_errors": "This surface's values haven't been checked against measurements. On elemental metals, r²SCAN+rVV10 overbound 14 measured adatoms by a mean 12% of their bonds (0.41 eV), and RPBE erred by 5%. Against nine measured enthalpies of reactions among main-group gases, the bare electronic energies were off by a mean 2% (0.16 eV) in r²SCAN+rVV10, 8% in RPBE, 5% in rev-vdW-DF2 and 2% in HSE06. Against four of tungsten's fluorides, which also lack spin–orbit coupling, r²SCAN+rVV10 overbound by a mean 7% (0.9 eV). Removal energies haven't been checked against measurements, and aren't etch rates. They can jump by several eV between coverages, with how well the hole heals. Of about 1,600 whose remaining atoms another calculation also reached, a fifth were over 10% lower with the rest in its lowest known form. RPBE's removal energies can be far below the others'. In one test each on Si, TiN and HfO₂, relaxing the slabs in RPBE at its own volume raised them by 1, 5 and 19% (up to 0.65 eV), which closed under a fifth of that difference. A second search, twice as hard and from another seed, ended over 0.05 eV a cell above or below the first in 3 of 78 plain overlayers, and in 33 of 76 rebuilt layers. Those 33 differed by a median 3% of the mean reaction energy (0.04 eV), and four by over 10%. On the same structures and one k-point, VASP differed from our DFT code by a mean 0.7% in both 173 reaction energies (0.01 eV) and 100 removal energies (0.03 eV).", "lowest_structure_in_r²SCAN+rVV10": "The added atoms lie on the surface, and break none of its back bonds. Still whole: 0 of the 2 HF.", "reaction_energies_eV (negative is downhill)": [{"reaction": "HF(g) → HF(surface, split or whole)", "mean_from_the_starting_surface": {"r²SCAN+rVV10": -3.03, "RPBE": -2.47, "rev-vdW-DF2": -2.75, "HSE06": -2.84}, "methods_on_its_sign": "they agree", "mean_from_1_to_2_in_the_cell": {"r²SCAN+rVV10": -3.25, "RPBE": -2.67, "rev-vdW-DF2": -2.98, "HSE06": -3.05}}], "the_modified_layer": {"about": "All in r²SCAN+rVV10, as means over each group. For the surface's own atoms, two numbers are the values before and after the modification. Bonds are judged by distance. A back bond joins two of the starting surface's atoms, other than H and terminal groups, and counts as broken once it's 25% longer or another atom has gone into it. ICOHP (more negative for a stronger covalent bond, and not a bond energy) and the bond order ICOBI come from our DFT code's own, still provisional projection, and compare only between bonds of the same elements. Bader's charges are left out where their basins are in doubt. Löwdin's depend on the projection, and show only trends.", "added_atoms": [{"atoms": "2 F, bonded to 1 Ga", "height_over_those_Å": 1.63, "Bader_charge_e": -0.77, "Löwdin_charge_e": -0.52, "F–Ga": {"length_Å": 1.778, "ICOHP_eV": -6.88, "ICOBI": 0.63}}, {"atoms": "2 H, bonded to 1 N", "height_over_those_Å": 0.96, "Bader_charge_e": 0.42, "Löwdin_charge_e": 0.34, "H–N": {"length_Å": 1.024, "ICOHP_eV": -8.7, "ICOBI": 0.84}}], "lowest_and_highest_added_atom_over_the_starting_top_Å": [0.95, 1.64], "mean_distance_to_the_nearest_like_added_atom_Å": {"H": 5.17, "F": 5.17}, "the_surface's_atoms": [{"atoms": "2 Ga, bonded to 1 F of the added atoms", "rise_Å": 0.26, "Bader_charge_e": [1.55, 1.8], "change_of_Löwdin_charge_e": 0.14, "back_bonds_an_atom": {"before": 3.0, "kept": 3.0}, "kept_back_bonds": {"to": "N", "length_Å": [1.867, 1.931], "ICOHP_eV": [-6.69, -5.62], "ICOBI": [0.85, 0.65]}}, {"atoms": "2 N, bonded to 1 H of the added atoms", "rise_Å": -0.02, "Bader_charge_e": [-1.59, -1.5], "change_of_Löwdin_charge_e": 0.03, "back_bonds_an_atom": {"before": 3.0, "kept": 3.0}, "kept_back_bonds": {"to": "Ga", "length_Å": [1.858, 1.938], "ICOHP_eV": [-7.05, -5.63], "ICOBI": [0.867, 0.648]}}], "broken_back_bonds_in_the_cell": 0}, "levels_eV": {"about": "The edges are the highest filled and lowest empty levels on the mesh, from the vacuum over the top face. The whole slab's are often states of its untreated back, so the upper half's take only levels with a third or more of their weight above about the starting slab's middle, and can jump by 1 eV or more as a level crosses that share. They are a thin slab's, which may be surface states, and aren't the bulk's ionisation energy or electron affinity.", "edges": {"r²SCAN+rVV10": {"before": {"whole_slab": [-5.87, -3.91], "upper_half": [-5.87, -3.91]}, "after": {"whole_slab": [-6.67, -4.58], "upper_half": [-6.7, -4.58]}}, "HSE06": {"before": {"whole_slab": [-6.27, -3.46], "upper_half": [-6.27, -3.46]}, "after": {"whole_slab": [-7.15, -4.2], "upper_half": [-7.19, -4.2]}}}, "rise_of_the_vacuum_level_over_the_held_atoms'_potential": {"r²SCAN+rVV10": 0.77, "RPBE": 0.77, "rev-vdW-DF2": 0.73, "HSE06": 0.84}}, "other_structures": {"others_that_r²SCAN+rVV10_relaxed_to_within_0.01_to_0.2_eV_a_cell": 0, "some_with_other_sites_or_bonds (which needn't be the next lowest)": [{"r²SCAN+rVV10_energy_above_this_one_eV_a_cell": 1.68, "added_atoms": "2 F bonded to 1 Ga; 2 H bonded to 1 N. Broken bonds of the surface's own: 2. New ones: 2."}]}, "structure": {"about": "Relaxed in r²SCAN+rVV10, in Cartesian Å, and without its 48 deepest atoms.", "cell": [[10.845, 0.0, 0.0], [-4.937, 9.095, 0.0], [0.0, 0.0, 29.0]], "added": ["F 0.50 2.42 12.77", "F -1.97 6.96 12.77", "H -0.93 5.04 12.08", "H 1.54 0.49 12.08"], "others": ["Ga -2.31 7.59 11.14", "Ga 0.16 3.04 11.14", "N 4.49 1.71 11.13", "N 2.02 6.26 11.13", "N 7.29 3.23 11.13", "N 4.82 7.78 11.13", "N -0.76 4.73 11.12", "N 1.71 0.18 11.12", "Ga 5.34 0.13 10.88", "Ga 2.87 4.67 10.88", "Ga 8.15 1.65 10.88", "Ga 5.68 6.20 10.88", "Ga 3.12 7.56 10.35", "Ga 5.59 3.02 10.35", "Ga 8.34 4.53 10.28", "Ga 5.87 9.08 10.28", "Ga 0.35 6.09 10.28", "Ga 2.82 1.54 10.28", "N 7.13 0.18 10.26", "N 4.66 4.73 10.26", "N -0.61 7.77 10.23", "N -0.92 1.71 10.23", "N 1.85 3.22 10.23", "N -3.39 6.26 10.23", "N 5.88 2.48 8.41", "N 3.41 7.03 8.41", "N -2.16 4.00 8.40", "N 0.61 5.51 8.40", "N -4.63 8.55 8.40", "N 3.08 0.96 8.40", "Ga -3.70 6.84 8.37", "Ga -1.23 2.29 8.37", "Ga -0.93 8.35 8.37", "Ga 1.54 3.80 8.37", "Ga 6.81 0.77 8.36", "Ga 4.34 5.32 8.36", "Ga 6.98 3.79 7.51", "Ga 1.72 6.82 7.51", "Ga 4.19 2.28 7.51", "Ga 4.51 8.34 7.51", "Ga -1.08 5.31 7.49", "Ga 1.39 0.77 7.49", "N 0.78 8.54 7.48", "N 6.05 5.51 7.48", "N 8.52 0.96 7.48", "N 3.25 3.99 7.48", "N -2.01 7.02 7.47", "N 0.46 2.48 7.47"]}, "run_times": ["r²SCAN+rVV10 relaxation of the starting surface in our DFT code, with other functionals' single points (96 atoms): 776 s on 16 vCPUs (AMD EPYC).", "r²SCAN+rVV10 relaxations of a gas in our DFT code, with other functionals' single points (2 atoms): 1,851 s on 8 vCPUs (AMD EPYC).", "relaxations with the treatment undone, on the learned potential PET-MAD-S (1.6): 37 s on 16 vCPUs (AMD EPYC).", "HSE06 single points in our DFT code, from r²SCAN+rVV10's states, 2 runs (96 to 100 atoms): 29 to 37 s each on one H100.", "basin hopping on the learned potentials PET-MAD-XS and PET-MAD-S (1.6), 2 runs (100 atoms): 945 to 1,154 s each on 16 vCPUs (AMD EPYC, Intel Xeon).", "r²SCAN+rVV10 relaxations of a coverage's candidates in our DFT code, with other functionals' single points (100 atoms): 1,911 s on 16 vCPUs (Intel Xeon).", "relaxations with a learned potential, and not DFT, 2 runs (100 atoms): 1 s each on one shared H100.", "a look for atoms to remove, on the learned potential PET-MAD-S (1.6): 2 s on 16 vCPUs (Intel Xeon)."]}